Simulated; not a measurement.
{"property": "formation energy and charge levels of a defect in a 2D semiconductor or insulator", "host": "monolayer InSe (GaSe type)", "formula": "InSe", "defect": "an interstitial of vanadium (V) inside the layer", "symbol": "V_i", "series": ["Interstitials in monolayer InSe, with what is put in changing", "Monolayers with V as an interstitial, with the host changing"], "method": "Plane-wave PAW DFT in our DFT code, on a free-standing monolayer that repeats only in its plane, with no symmetry and no vibrations. r²SCAN+rVV10 made 115 rough relaxations in a cell of 36 sites at one k-point, from different sites, remade bonds, random moves and net spins, and from the lowest neutral shapes among 120 relaxations in a learned potential. The search had no starts from the learned potential PET-MAD. In 3,051 other cases its starts gave a neutral form over 0.1 eV (4% of a typical gap) below the other first starts' in 1.0%, and such a form of another defect in 2.4%. That test covered only neutral states. r²SCAN+rVV10 relaxed the lowest few at each charge in the main cell of 144 sites at Γ, and HSE06, which has no dispersion here, relaxed the lowest few of those, and each charge's shape at the next. r²SCAN+rVV10 also tried HSE06's lowest. rev-vdW-DF2 relaxed only r²SCAN+rVV10's lowest, or failing that HSE06's. Each of these three functionals has its own lattice, which is held. Forces were brought under 0.025 eV/Å. The charges from −2 to +2 were tried. The screened hybrid is a single point on HSE06's structure. It is r²SCAN with a share of exact exchange that follows the sheet's calculated screening, from 14% at short range to 100% at long range. Spin–orbit coupling is only in the values that name it, which are single points with any moment along the normal. Each listed charge's lowest state in the main cell was tested by our DFT code's search for lower electronic states. A charged cell is corrected to a lone defect by our own form of the dielectric-slab correction (after Komsa and others, Phys. Rev. X 4, 031044), with r²SCAN+rVV10's static polarisabilities and the far atoms' potentials.", "lab_check_and_known_error": "This kind missed its lab check for levels, sites and ionisation energies, and passed it for the type of doping. The levels were measured by tunnelling in Mo and W dichalcogenides on substrates, while these sheets are free, and are themselves uncertain by 0.1 to 0.35 eV. With spin–orbit shifts added, HSE06's one-electron levels missed 21 measured depths by 0.30 eV on average (14% of the gap, against a mark of 10%), mostly by being shallower, and ordered 87% of clearly different pairs rightly. Its charge transition levels missed 12 by 0.29 eV (15%), the screened hybrid's by 0.27 (14%), and both ordered only 55% rightly. HSE06 had the measured type of doping in 24 of 26 cases, and the site, shape or spin in 10 of 14, some of them measured on thicker crystals, and two hosts' ionisation energies missed by 3% on average. Before doubtful measurements were set aside those were 25 of 29, 10 of 15 and, for three hosts, 6%. No formation energy was checked against a measurement. In r²SCAN+rVV10, and mostly in Mo and W dichalcogenides, a cell about twice as large moved formation energies and levels by 0.02 eV on average (under 1% of the mean energy or gap), though a shallow carrier's can move by 0.2. In that functional VASP repeated 49 formation energies to 0.02 eV on average (0.7% of their mean size), and 99 levels to under 0.01 eV (0.3% of the gap). In 59 cases from across this kind, a search with three times the starts found an HSE06 state that was over 0.1 eV lower (4% of a typical gap) at 10 of 195 charges, by up to 0.85 eV, though at none in a Mo or W dichalcogenide.", "definitions": "A defect counts as named while its guests stay near their sites and no other atom leaves its own by most of a bond. Other defects of the same atoms, such as swaps, weren't searched in full. Charge transition levels are thermodynamic, between the lowest shapes and spins found at each charge, and include the weakly screened energy of charging a sheet in vacuum. Of the band gaps, only the screened hybrid's and G₀W₀'s have that energy too, so a level just beyond another method's edge (a negative depth) can be inside a free sheet's gap. The screened hybrid's depths can be a few tenths of an eV too large, as its gap is mostly wider than G₀W₀'s and lacks spin–orbit coupling. A substrate or a dielectric would narrow the gap, and make donors and acceptors shallower. A carrier spreads over the cell if its mean weight on the outer half of the atoms is over 60% of that on all. A charge that is only such a carrier isn't counted, and a method that doesn't hold a charge has no value for its levels. A defect that is positive at mid-gap acts as a donor, and one that is negative as an acceptor, while a neutral one may still be a deep trap. There two charges are given where a level lies within 0.1 eV, and a neutral defect's spread carrier counts as given up. The screening length is 2π times the in-plane polarisability. One-electron levels are Kohn–Sham eigenvalues above that method's valence band, aligned by the far atoms with no charge correction. They're among the ten bands on either side of the last filled one, less those that spread over the cell. Without spin or spin–orbit coupling each holds two electrons. HSE06's solid reservoirs have r²SCAN+rVV10's cells, which are scaled to its own minimum unless they hold layers, chains or molecules. In a limit that is rich in one of the host's elements, the monolayer sets the other's, and no further compound is considered. A method in which the monolayer is unstable against its elements has no such limits. Heights count from the bent sheet, and nearest atoms are in Å from the defect's middle, with z along the normal. Moments are Hirshfeld's. A small v is a vacancy.", "notes": ["HSE06 suits metals poorly, so its formation energies that rest on metallic vanadium are less sure, though the levels don't rest on that. In HSE06, r²SCAN+rVV10 and rev-vdW-DF2 that metal has a cohesion of about 3.5, 4.9 and 5.6 eV an atom.", "In HSE06 and r²SCAN+rVV10 neutral V_i is metastable, since the same atoms are lower as another defect, which is described at the end. No barrier between them was calculated, and no other neutral value is of that form.", "V_i(-1) has another spin within 0.05 eV in HSE06, so its spin is undecided.", "At the charge -1 the atoms ended as another defect than HSE06's, or didn't settle, in rev-vdW-DF2, so those values are left out.", "At the charge -2, HSE06 didn't hold a further electron at the defect, though a run held it with the same atoms as another defect.", "This interstitial is highly metastable, and pushes one of the host's atoms off its site at only some charges. Each form is the lowest that stayed inside the sheet, so its levels and its stable and mid-gap charges may join different centres, and depend on which forms count.", "In the screened hybrid the charge +2 is stable over less than 0.15 eV, which is within the method's error.", "In the screened hybrid the charge -1 is stable over less than 0.15 eV, which is within the method's error."], "host_values": {"lattice_constants_Å": {"HSE06": [4.039], "r²SCAN+rVV10": [4.007], "rev-vdW-DF2": [4.049]}, "bonds_in_HSE06_Å": {"In–Se": [2.65], "In–In": [2.8]}, "band_gap_eV": {"HSE06": 2.27, "screened hybrid": 3.18, "r²SCAN+rVV10": 2.07, "rev-vdW-DF2": 1.46, "r²SCAN+rVV10 with spin–orbit coupling": 2.05, "G₀W₀ from r²SCAN, on HSE06's structure": 3.02}, "valence_band_from_the_vacuum_eV": {"HSE06": -6.43, "screened hybrid": -6.95, "r²SCAN+rVV10": -6.27, "rev-vdW-DF2": -6.16, "r²SCAN+rVV10 with spin–orbit coupling": -6.24}, "static_screening_length_in_r²SCAN+rVV10_Å": 40.1, "carriers_trapped_by_the_perfect_sheet": {"about": "In the same cells and methods, the sheet with no defect was searched for a pair of holes or of electrons that traps itself, from joined atoms and broken bonds, and in HSE06 for a single carrier, from a few distortions. A positive depth means that they are lower trapped than in the band, and a negative one that the state is metastable. No barrier to trapping was calculated, and none of this was checked against a measurement.", "states": [{"carriers": "a hole", "structure_in_HSE06": "No bond is made or broken. The largest moment is 0.09 μB, on Se.", "transition": "(+1/0)", "above_the_valence_band_eV": {"HSE06": -0.24, "screened hybrid": 0.2}}, {"carriers": "two holes", "structure_in_HSE06": "One In lies 1.09 Å outwards from a site of In, with 3 Se at 2.52 Å. One In lies 1.09 Å outwards from a site of In, with 3 Se at 2.52 Å. Those two sites are 2.80 Å apart, one above the other.", "transition": "(+2/0)", "above_the_valence_band_eV": {"HSE06": -0.41, "screened hybrid": -0.05, "r²SCAN+rVV10": -0.74}}]}, "formation_energy_eV_per_formula_unit": {"HSE06": -1.29, "r²SCAN+rVV10": -1.2, "rev-vdW-DF2": -0.89}}, "formation_energy_when_neutral_eV": {"caution": "Some of these results are doubtful; see the notes after them.", "from non-magnetic bcc V": {"HSE06": 1.44, "r²SCAN+rVV10": 2.07, "rev-vdW-DF2": 2.56}, "notes_on_the_results": {"caution": ["At the charge 0 the same atoms were 1.0 eV lower as another defect, in HSE06, which isn't counted."]}}, "energy_released_as_the_free_neutral_atom_joins_the_sheet_eV": {"HSE06": 2.08, "r²SCAN+rVV10": 2.84, "rev-vdW-DF2": 3.01}, "charge_with_the_Fermi_level_at_mid_gap": {"HSE06": "+1", "screened hybrid": "+1", "r²SCAN+rVV10": "+1"}, "charges_stable_within_the_gap": {"HSE06": [1, 0], "screened hybrid": [2, 1, 0, -1]}, "charge_transition_levels": [{"transition": "(+2/+1)", "from_the_vacuum_eV": {"HSE06": -6.61, "screened hybrid": -6.65, "r²SCAN+rVV10": -6.69, "rev-vdW-DF2": -6.75, "r²SCAN+rVV10 with spin–orbit coupling": -6.68}, "above_the_valence_band_eV": {"HSE06": -0.17, "screened hybrid": 0.29, "r²SCAN+rVV10": -0.42, "rev-vdW-DF2": -0.59, "r²SCAN+rVV10 with spin–orbit coupling": -0.44}, "below_the_conduction_band_eV": {"HSE06": 2.44, "screened hybrid": 2.89, "r²SCAN+rVV10": 2.49, "rev-vdW-DF2": 2.05, "r²SCAN+rVV10 with spin–orbit coupling": 2.49}, "notes_on_the_results": {"caution": ["In HSE06 and the screened hybrid the perfect sheet's own level for trapped holes is deeper than this one or within 0.2 eV of it, so in this step the defect holds them little better, if at all."]}}, {"transition": "(+1/0)", "caution": "Some of these results are doubtful; see the notes after them.", "from_the_vacuum_eV": {"HSE06": -4.81, "screened hybrid": -4.9, "r²SCAN+rVV10": -5.03, "rev-vdW-DF2": -5.14, "r²SCAN+rVV10 with spin–orbit coupling": -5.03}, "above_the_valence_band_eV": {"HSE06": 1.63, "screened hybrid": 2.04, "r²SCAN+rVV10": 1.24, "rev-vdW-DF2": 1.02, "r²SCAN+rVV10 with spin–orbit coupling": 1.21}, "below_the_conduction_band_eV": {"HSE06": 0.64, "screened hybrid": 1.13, "r²SCAN+rVV10": 0.83, "rev-vdW-DF2": 0.44, "r²SCAN+rVV10 with spin–orbit coupling": 0.84}, "notes_on_the_results": {"caution": ["At the charge 0 the same atoms were 1.0 eV lower as another defect, in HSE06, which isn't counted."]}}, {"transition": "(0/-1)", "caution": "Some of these results are doubtful; see the notes after them.", "from_the_vacuum_eV": {"HSE06": -3.77, "screened hybrid": -3.8, "r²SCAN+rVV10": -3.72, "r²SCAN+rVV10 with spin–orbit coupling": -3.71}, "above_the_valence_band_eV": {"HSE06": 2.67, "screened hybrid": 3.15, "r²SCAN+rVV10": 2.55, "r²SCAN+rVV10 with spin–orbit coupling": 2.53}, "below_the_conduction_band_eV": {"HSE06": -0.4, "screened hybrid": 0.03, "r²SCAN+rVV10": -0.48, "r²SCAN+rVV10 with spin–orbit coupling": -0.48}, "notes_on_the_results": {"caution": ["At the charge -1 the carrier is lower when spread over the cell in HSE06 and r²SCAN+rVV10, where a higher state that holds it is counted. At the charge 0 the same atoms were 1.0 eV lower as another defect, in HSE06, which isn't counted."]}}], "agreement_of_the_methods": "HSE06, r²SCAN+rVV10 and rev-vdW-DF2 agree on the sign of the formation energy from the elements, and span 1.12 eV, or 44% of the largest. HSE06, screened hybrid and r²SCAN+rVV10 agree on its charge at mid-gap. From the vacuum, the 4 functionals' (+2/+1) levels span 0.14 eV, or 6% of HSE06's gap. From the vacuum, the 4 functionals' (+1/0) levels span 0.33 eV, or 15% of HSE06's gap. From the vacuum, the 3 functionals' (0/-1) levels span 0.08 eV, or 4% of HSE06's gap.", "states": [{"charge": 2, "method": "HSE06", "net_spin_μB": 3, "structure": "One V lies in the sheet's middle plane, in line with a site of Se along the normal, with 2 Se at 2.58 Å and 6 In at 2.92 Å.", "largest_moments_μB": ["V 2.68", "Se 0.12", "Se 0.12"], "Bader_charges_e": ["V +0.92"], "one_electron_levels_in_the_gap_eV": {"HSE06": ["1.31: up, empty, 65% on V, 22% on In, 13% on Se", "1.61: up, empty, 48% on In, 27% on V, 25% on Se", "2.08: up, empty, 57% on Se, 42% on In", "2.02: down, empty, 55% on In, 25% on Se, 19% on V", "2.09 (×2): down, empty, 39% on In, 38% on Se, 22% on V"], "r²SCAN+rVV10 with spin–orbit coupling": ["0.51: empty", "1.16: empty", "1.40: empty", "1.60: empty", "1.79: empty", "1.83 (×2): empty", "1.86: empty", "1.98: empty"]}, "charge_correction_eV": 2.72, "nearest_atoms": ["V 0.00 0.00 0.01", "Se -0.03 0.01 -2.57", "Se -0.03 0.02 2.60", "In 2.10 1.35 1.52", "In 2.10 1.35 -1.49", "In -0.12 -2.50 1.52", "In -0.12 -2.50 -1.49", "In -2.18 1.26 -1.48", "In -2.18 1.27 1.51"], "next_states_found": [{"higher_by_eV": {"HSE06": 0.31}, "net_spin_μB": 3, "structure": "One V lies 0.91 Å from the sheet's middle plane, in a hollow, with 3 Se at 2.72 Å and 6 In at 2.78 (×3) and 3.32 (×3) Å."}]}, {"charge": 1, "method": "HSE06", "net_spin_μB": 4, "structure": "One V lies in the sheet's middle plane, in line with a site of Se along the normal, with 2 Se at 2.66 Å and 6 In at 2.85 Å.", "largest_moments_μB": ["V 3.18", "Se 0.15", "Se 0.15", "In 0.08", "In 0.08", "In 0.08", "In 0.08"], "Bader_charges_e": ["V +0.62"], "one_electron_levels_in_the_gap_eV": {"HSE06": ["0.25 (×2): up, filled, 61% on V, 20% on In, 19% on Se", "2.14: up, empty, 53% on In, 25% on Se, 22% on V"], "r²SCAN+rVV10 with spin–orbit coupling": ["0.23: filled", "0.31: filled", "0.54 (×2): filled", "1.57: empty"]}, "charge_correction_eV": 0.68, "nearest_atoms": ["V 0.00 0.00 0.00", "Se 0.00 0.00 2.66", "Se 0.00 0.00 -2.66", "In 2.11 1.22 1.48", "In 0.00 -2.44 1.48", "In 2.11 1.22 -1.48", "In 0.00 -2.44 -1.48", "In -2.11 1.22 1.48", "In -2.12 1.22 -1.48"], "next_states_found": [{"higher_by_eV": {"HSE06": 0.81}, "net_spin_μB": 2, "structure": "One V lies in the sheet's middle plane, in line with a site of Se along the normal, with 2 Se at 2.65 Å and 6 In at 2.86 Å."}]}, {"charge": 0, "method": "HSE06", "net_spin_μB": 5, "structure": "One V lies in the sheet's middle plane, in line with a site of Se along the normal, with 2 Se at 2.61 Å and 6 In at 2.86 Å.", "largest_moments_μB": ["V 3.31", "Se 0.16", "Se 0.16", "In 0.16", "In 0.16", "In 0.16", "In 0.16"], "Bader_charges_e": ["V +0.50"], "one_electron_levels_in_the_gap_eV": {"HSE06": ["0.73 (×4): up, filled, 65% on V, 20% on Se, 14% on In", "1.75: up, filled, 51% on In, 25% on V, 24% on Se"], "r²SCAN+rVV10 with spin–orbit coupling": ["0.91 (×2): filled", "0.98: filled", "1.05: filled", "1.50: filled"]}, "nearest_atoms": ["V 0.00 0.00 0.00", "Se -0.01 0.00 -2.61", "Se -0.01 0.00 2.61", "In 2.15 1.24 1.43", "In 0.00 -2.48 1.43", "In 0.00 -2.48 -1.43", "In 2.15 1.24 -1.43", "In -2.15 1.24 1.43", "In -2.15 1.24 -1.43"]}, {"charge": -1, "method": "HSE06", "net_spin_μB": 4, "structure": "One In lies 0.34 Å from the sheet's middle plane, in a hollow, with 1 V at 2.77 Å, 5 In at 2.84, 3.01, 3.08, 3.14 and 3.23 Å and 2 Se at 2.91 and 3.08 Å. One V lies 0.22 Å outwards and 0.64 Å sideways from a site of In, with 3 Se at 2.51, 2.64 and 2.91 Å and 3 In at 2.77, 2.93 and 3.18 Å.", "largest_moments_μB": ["V 3.10", "In 0.14", "In 0.12", "Se 0.08", "In 0.05"], "Bader_charges_e": ["In +0.30", "V +0.85"], "one_electron_levels_in_the_gap_eV": {"HSE06": ["0.04: up, filled, 65% on Se, 33% on In", "0.10: up, filled, 64% on Se, 34% on In", "0.34: up, filled, 46% on Se, 32% on In, 22% on V", "0.42: up, filled, 71% on V, 21% on Se, 8% on In", "0.53: up, filled, 72% on V, 18% on Se, 10% on In", "1.23: up, filled, 37% on In, 36% on V, 27% on Se", "1.53: up, filled, 44% on V, 29% on In, 27% on Se", "0.02: down, filled, 66% on Se, 34% on In", "0.09: down, filled, 66% on Se, 34% on In", "0.17: down, filled, 67% on Se, 31% on In", "0.82: down, filled, 55% on In, 40% on Se, 6% on V"], "r²SCAN+rVV10 with spin–orbit coupling": ["0.04 (×2): filled", "0.10 (×2): filled", "0.17: filled", "0.37: filled", "0.72: filled", "0.92: filled", "0.98: filled", "1.25: filled", "1.55: filled"]}, "charge_correction_eV": 0.67, "nearest_atoms": ["In -1.14 0.46 0.37", "V 1.14 -0.46 1.65", "Se -1.44 -1.48 2.52", "Se 2.75 -1.80 3.03", "Se 0.47 1.94 2.54", "In 0.98 -0.46 -1.28", "In -3.77 -0.47 1.51", "In -1.57 3.31 1.44", "In -3.61 -0.42 -1.35", "In 4.30 -0.39 1.40", "In -1.51 3.14 -1.39", "Se -1.44 -1.49 -2.47", "Se -3.58 1.97 2.65", "In 2.52 -3.86 1.42", "Se 0.52 1.93 -2.61", "In 2.52 3.09 1.38", "In -1.51 -3.86 1.41", "Se -3.56 1.94 -2.58"], "next_states_found": [{"higher_by_eV": {"HSE06": 0.03}, "net_spin_μB": 2, "structure": "One In lies 1.15 Å from the sheet's middle plane, in a hollow, with 1 Se at 2.62 Å, 1 V at 2.70 Å and 3 In at 2.71, 3.07 and 3.41 Å. One V lies 0.51 Å outwards and 0.57 Å sideways from a site of In, with 3 Se at 2.48 and 2.59 (×2) Å and 2 In at 2.70 and 2.86 Å. Of the host's atoms, these have drawn apart: In–Se from 2.65 to 4.50 Å. The sheet bends by 0.2 Å across the cell."}, {"higher_by_eV": {"HSE06": 0.09}, "net_spin_μB": 4, "structure": "One In lies 1.20 Å from the sheet's middle plane, in a hollow, with 1 Se at 2.59 Å, 1 V at 2.71 Å and 3 In at 2.74, 3.06 and 3.38 Å. One V lies 0.41 Å outwards and 0.66 Å sideways from a site of In, with 3 Se at 2.52, 2.63 and 2.70 Å and 3 In at 2.71, 2.90 and 3.41 Å. Of the host's atoms, these have drawn apart: In–Se from 2.65 to 4.59 Å. The sheet bends by 0.3 Å across the cell."}]}], "lowest_neutral_shapes_of_the_search": [{"method": "r²SCAN+rVV10, roughly, in the small cell", "above_the_lowest_eV": 0.0, "net_spin_μB": 5, "structure": "One V lies in the sheet's middle plane, in line with a site of Se along the normal, with 2 Se at 2.62 Å and 6 In at 2.85 Å."}, {"method": "r²SCAN+rVV10, roughly, in the small cell", "above_the_lowest_eV": 0.3, "net_spin_μB": 3, "structure": "One V lies in the sheet's middle plane, in line with a site of Se along the normal, with 6 In at 2.67, 2.70, 2.86, 2.92 (×2) and 2.95 Å and 2 Se at 2.72 and 2.74 Å."}, {"method": "r²SCAN+rVV10, roughly, in the small cell", "above_the_lowest_eV": 0.36, "net_spin_μB": 3, "structure": "One V lies in the sheet's middle plane, in a hollow, with 6 In at 2.67 (×2), 2.90 (×2) and 2.96 (×2) Å and 2 Se at 2.79 Å. Of the host's atoms, these have drawn apart: In–In from 2.78 to 3.26 Å."}, {"method": "r²SCAN+rVV10, roughly, in the small cell", "above_the_lowest_eV": 0.73, "net_spin_μB": 3, "structure": "One In lies 0.96 Å from the sheet's middle plane, in a hollow, with 1 Se at 2.61 Å, 1 V at 2.75 Å and 3 In at 2.78, 2.93 and 3.34 Å. One V lies 0.40 Å outwards and 0.65 Å sideways from a site of In, with 3 Se at 2.44 and 2.57 (×2) Å and 3 In at 2.75, 2.96 and 3.49 Å. Of the host's atoms, these have drawn apart: In–Se from 2.64 to 4.37 Å."}], "the_same_neutral_atoms_as_another_defect": {"lower_by_eV": {"HSE06": 1.02, "r²SCAN+rVV10": 0.65}, "method": "HSE06", "net_spin_μB": 3, "structure": "One In lies 2.12 Å beyond the sheet's outer plane of atoms, in line with a site of In along the normal, with 2 Se at 3.08 Å and 1 V at 3.28 Å. One V lies 0.10 Å outwards and 0.19 Å sideways from a site of In, with 3 Se at 2.55 and 2.57 (×2) Å and 2 In at 2.82 and 3.28 Å."}, "run_times": ["r²SCAN+rVV10 single point in our DFT code (36 atoms): 12 s on 4 vCPUs (AMD EPYC).", "r²SCAN+rVV10 rough relaxations of the search, up to eight in turn, in our DFT code, 20 runs (37 atoms): 111 to 2,444 s each on 4 vCPUs (AMD EPYC 9755).", "relaxations with a learned potential, and not DFT (37 atoms): 8 s on one shared H100.", "r²SCAN+rVV10 single point in our DFT code, 6 runs (144 to 145 atoms): 79 to 515 s each on 16 vCPUs (AMD EPYC, AMD EPYC 9755).", "r²SCAN+rVV10 relaxation in our DFT code, 16 runs (145 atoms): 529 to 1,631 s each on 16 vCPUs (AMD EPYC 9755, Intel Xeon 6975P-C).", "HSE06 single point in our DFT code (144 atoms): 15 s on one H200.", "HSE06 relaxation in our DFT code, 16 runs (145 atoms): 23 to 76 s each on one H100.", "r²SCAN+rVV10 relaxation in our DFT code, in which at least one calculation stopped for want of memory, 2 runs (145 atoms): 1,854 to 2,045 s each on 16 vCPUs (AMD EPYC 9755).", "r²SCAN+rVV10 relaxation in our DFT code, 2 runs (145 atoms): 38 to 59 s each on one H100.", "r²SCAN+rVV10 search for a lower electronic state in our DFT code, 5 runs (145 atoms): 954 to 1,588 s each on 16 vCPUs (AMD EPYC 9755, Intel Xeon 6975P-C).", "HSE06 search for a lower electronic state in our DFT code, 6 runs (145 atoms): 65 to 114 s each on one H100.", "screened hybrid single point in our DFT code (144 atoms): 53 s on one H200.", "screened hybrid single point with a search for a lower electronic state in our DFT code, 4 runs (145 atoms): 186 to 303 s each on one H100.", "rev-vdW-DF2 single point in our DFT code (144 atoms): 48 s on 16 vCPUs (AMD EPYC).", "rev-vdW-DF2 relaxation with a search for a lower electronic state in our DFT code, 4 runs (145 atoms): 676 to 878 s each on 16 vCPUs (AMD EPYC 9755).", "r²SCAN+rVV10 spin–orbit single point in our DFT code (144 atoms): 18 s on one H200.", "r²SCAN+rVV10 spin–orbit single point with a search for a lower electronic state in our DFT code, 4 runs (145 atoms): 58 to 106 s each on one H100."]}